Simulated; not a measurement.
{"formula": "SrTa2O6", "space_group": "Pnma", "property": "relaxed structure and ground state", "method": {"name": "revPBE+D3", "program": "dft", "in_general": "The crystal is relaxed with density functional theory in a plane-wave PAW code, using revPBE+D3, with spin. That is revPBE, a GGA functional, with the D3(BJ) correction for dispersion forces. DFT starts from a learned potential's guess (PET-MAD or PET-OMat) where that lies near the starting structure, and from the starting structure too where the guess goes far. A few collinear magnetic orders are tried wherever a moment survives, and the relaxation keeps the starting symmetry unless such an order lowers it. All this is at 0 K, for perfectly ordered crystals, without zero-point energy, spin–orbit coupling or a Hubbard U."}, "values": {"volume_Å3_per_atom": 13.27, "density_g_per_cm3": 7.59, "formation_energy_eV_per_atom": -2.951, "band_gap_eV": 3.44, "least_direct_gap_eV": 3.44, "magnetic_order": "none"}, "structure": {"cell": {"a": 11.072, "b": 7.658, "c": 5.633}, "sites": [["Sr", "4c", 0.0386, 0.25, 0.039], ["Ta", "8d", 0.1428, 0.5045, 0.5357], ["O", "4c", 0.1474, 0.25, 0.4681], ["O", "4c", 0.3702, 0.25, 0.1428], ["O", "8d", 0.0251, 0.5355, 0.2805], ["O", "8d", 0.2126, 0.0506, 0.8616]], "relaxed_in": "revPBE+D3", "starting_structure": "a measured one from the Crystallography Open Database", "before_relaxation": {"space_group": "Pnma", "cell": {"a": 11.013, "b": 7.632, "c": 5.621}, "sites": [["Sr", "4c", 0.0387, 0.25, 0.0377], ["Ta", "8d", 0.1426, 0.5042, 0.5362], ["O", "4c", 0.143, 0.25, 0.469], ["O", "4c", 0.371, 0.25, 0.141], ["O", "8d", 0.025, 0.533, 0.28], ["O", "8d", 0.215, 0.049, 0.859]]}}, "measured": ["Measured at an unlisted temperature: a = 11.013 Å, b = 7.632 Å and c = 5.621 Å (Zhurnal Neorganicheskoi Khimii 38, 1071, 1993; COD 1534928). The relaxed volume is 1.1% larger. In the measured cell, the relaxed fractional coordinates put every atom within 0.05 Å of its measured place."], "notes_on_the_results": {"notes": ["Relaxed SrTa₂O₆: space group Pnma, 36 atoms in the primitive cell, 13.27 Å³ per atom, 7.59 g/cm³", "Neighbours: Sr has 8 O at 2.54 to 2.70 Å [1 more O at 3.43 Å]. Ta has 6 O at 1.91 to 2.15 Å [TaO₆ octahedron, uneven bonds, angles 78 to 101°]. O1 has 2 Ta at 1.99 Å (158° apart) and 1 Sr at 2.70 Å. O2 has 2 Ta at 1.98 Å (143° apart) and 1 Sr at 2.59 Å. O3 has 2 Ta at 1.95 and 2.15 Å (102° apart) and 2 Sr at 2.54 and 2.58 Å. O4 has 2 Ta at 1.91 and 2.04 Å (138° apart) and 1 Sr at 2.65 Å. The shortest Ta–Ta distance is 3.19 Å, Sr–Ta 3.60 Å and Sr–Sr 3.95 Å.", "Formation energy: −2.951 eV per atom, from fcc Sr (space group Fm-3m), bcc Ta (space group Im-3m) and O₂ molecules.", "Magnetism: no moments survive from a start with parallel spins.", "Band gap (revPBE+D3): 3.44 eV, direct, at Γ."]}, "run_times": {"this_calculation": ["The learned potential PET-MAD, first guess at the structure, which DFT may not use (36 atoms): 10 s on 4 vCPUs (AMD EPYC).", "revPBE+D3 single point, 2 runs (36 atoms): 40 s (90 k-points) and 47 s (24 k-points, spin-polarised) on 4 vCPUs (AMD EPYC).", "revPBE+D3 relaxation (36 atoms, 24 k-points, 6 steps): 9 s on 16 vCPUs (AMD EPYC).", "revPBE+D3 single point with band energies (36 atoms, 16 k-points, bands at 58 k-points): 11 s on 16 vCPUs (AMD EPYC).", "revPBE+D3 single point with band energies (36 atoms, 16 k-points, bands at 4 k-points): 20 s on 4 vCPUs (AMD EPYC).", "s-dftd3, D3 dispersion energies at several volumes (36 atoms): 1 s on 4 vCPUs (Intel Xeon).", "Together these used 13 vCPU-minutes."]}}